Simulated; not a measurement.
{"formula": "Ba3CaFe2O9", "space_group": "P6_3/mmc", "property": "relaxed structure and formation energy", "method": {"name": "r²SCAN+U (U = 2.5 eV on Fe)", "program": "dft", "known_error": "On oxides and halides with a U in our tests, it missed measured formation enthalpies by 0.03 eV per atom and volumes by 1% on average. Its competing phases and elements may have used one too. Put on one zero, their energies agreed within 0.13 meV per atom in nine of ten, but about one magnetic run in fifty ended in another state."}, "notes": ["A learned potential took the relaxation's first steps, and DFT finished it. No distortion of lower symmetry was looked for, except any that an order of spins or orbitals brings, so the crystal may be unstable against one.", "The hull is built from a list of measured and predicted phases of these elements, in the same method. Most of those were relaxed by a learned potential and then loosely by DFT, which in a few left the potential's cell as it was.", "The energies of the metals with a U, and of O₂, F₂ and Cl₂, each have a shift that is fitted to measured formation enthalpies.", "A label such as Ba1 counts that element's sites, in the structure's order.", "The formation energy is relative to bcc Ba, fcc Ca, Fe's fitted energy and O₂'s fitted energy.", "Our list of phases has no other structure of this formula, so none was compared.", "In our tests on oxides, the gap in r²SCAN with a U missed measured ones by 0.5 eV on average, and was about as often too wide as too narrow.", "r²SCAN+U can choose the wrong magnetic order, or give one to a crystal that really has none."], "structure": {"cell": {"a": 5.798, "c": 14.208}, "sites": [["Ba", "2b", 0, 0, 0.25], ["Ba", "4f", "1/3", "2/3", 0.092], ["Ca", "2a", 0, 0, 0], ["Fe", "4f", "1/3", "2/3", 0.6584], ["O", "6h", 0.5237, 0.0474, 0.25], ["O", "12k", 0.1821, 0.3642, 0.5918]], "relaxed_in": "r²SCAN+U (U = 2.5 eV on Fe)", "before_relaxation": {"source": "a guess, made by putting other elements into another crystal's structure, and relaxing or resizing it with learned potentials", "space_group": "P6_3/mmc", "cell": {"a": 5.79, "c": 14.231}, "sites": [["Ba", "2b", 0, 0, 0.25], ["Ba", "4f", "1/3", "2/3", 0.0934], ["Ca", "2a", 0, 0, 0], ["Fe", "4f", "1/3", "2/3", 0.6583], ["O", "6h", 0.5236, 0.0472, 0.25], ["O", "12k", 0.1825, 0.365, 0.592]]}}, "values": {"formation_energy_eV_per_atom": -2.374, "energy_above_hull_meV_per_atom": 0, "band_gap_eV": 1.64, "gap_is_direct": false, "least_direct_gap_eV": 1.8, "density_g_per_cm3": 5.68, "volume_Å3_per_atom": 13.79, "magnetic_order": "antiferromagnetic", "kind_of_order_is_decided_in_this_method": true, "net_moment_μB_per_formula_unit": 0.0, "dimensions_of_bonding": 3, "is_polar": false, "nearest_neighbours_Å": {"Fe–O": 1.79, "Ca–O": 2.25, "Ba–O": 2.9}, "neighbours": {"Ba1": "12 O (6 at 2.90 and 6 at 2.91 Å) [BaO₁₂ anticuboctahedron]", "Ba2": "12 O (6 at 2.90, 3 at 2.95 and 3 at 3.02 Å) [BaO₁₂ cuboctahedron]", "Ca": "6 O at 2.25 Å [CaO₆ octahedron]", "Fe": "6 O (3 at 1.79 and 3 at 1.94 Å) [FeO₆ octahedron, angles 80 to 95°]", "O1": "2 Fe at 1.94 Å (84° apart) and 4 Ba (2 at 2.91 and 2 at 2.95 Å)", "O2": "1 Fe at 1.79 Å, 1 Ca at 2.25 Å and 4 Ba (3 at 2.90 and 1 at 3.02 Å)"}, "shortest_distances_of_other_pairs_Å": {"Fe–Fe": 2.6, "Ba–Fe": 3.48, "Ba–Ca": 3.55}, "lowest_mixture_of_other_formulas": [{"formula": "BaFeO3", "space_group": "R3m", "share_of_atoms": 0.667, "formation_energy_eV_per_atom": -2.208}, {"formula": "BaO2", "space_group": "I4/mmm", "share_of_atoms": 0.2, "formation_energy_eV_per_atom": -2.186, "structure_is_from": "the Materials Project"}, {"formula": "CaO", "space_group": "Fm-3m", "share_of_atoms": 0.133, "formation_energy_eV_per_atom": -3.293, "structure_is_from": "the Materials Project"}], "energy_above_that_mixture_meV_per_atom": -26}, "notes_on_the_results": {"notes": ["Through its 12 O, Ba1 shares faces with 6 Ba, 2 Ca and 6 Fe, and corners with 12 Ba. Through its 12 O, Ba2 shares faces with 7 Ba, 3 Ca and 4 Fe, and corners with 9 Ba and 3 Fe. Through its 6 O, Ca shares faces with 8 Ba, and corners with 6 Fe. Through its 6 O, Fe shares faces with 7 Ba and 1 Fe, and corners with 3 Ba and 3 Ca.", "The relaxed crystal is itself among the listed phases, one built by analogy with a form of Ba₃CaRu₂O₉.", "Occupations of the d shells' natural orbitals, out of 1 for each spin, with U = 2.5 eV on Fe: Fe, majority 0.99 × 3, 0.66 × 2 and minority 0.44 × 2, 0.24, 0.23 × 2.", "The band gap is indirect, from Γ to M. The least direct gap lies at Γ."]}, "run_times": {"relaxation_and_ground_state": ["The learned potential PET-OMat, first guess at the structure, which DFT may not use (30 atoms): 8 s on 4 vCPUs (Intel Xeon).", "r²SCAN+U single point, 8 runs (30 atoms, 32 k-points): from 14 s (light settings) to 34 s (spin-polarised, light settings) on 4 vCPUs (AMD EPYC), summing to 3.5 min.", "r²SCAN+U single point, 11 runs (spin-polarised): from 15 s (30 atoms, 108 k-points, light settings) to 41 s (60 atoms, 54 k-points, light settings) on 16 vCPUs (AMD EPYC), summing to 4.1 min.", "r²SCAN+U relaxation, 2 runs (30 atoms, 32 k-points, spin-polarised): 15 s (6 steps) and 21 s (4 steps) on 16 vCPUs (AMD EPYC).", "r²SCAN+U single point with band energies, 3 runs (30 atoms, 147 k-points, spin-polarised): from 32 s (bands at 10 k-points) to 59 s (bands at 41 k-points) on 16 vCPUs (AMD EPYC), summing to 2.3 min.", "Together these used 2.1 vCPU-hours."]}}